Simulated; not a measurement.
{"material": "CoAl on CdZnTe₂(110)", "family": "semiconductors under one contact", "design": {"semiconductor": "CdZnTe2", "face": "(110)", "contact": "CoAl"}, "name": "CoAl on CdZnTe₂(110)", "semiconductor": "CdZnTe2", "semiconductor_face": "(110)", "contact": "CoAl", "contact_structure": "CsCl type", "contact_space_group": "Pm-3m", "spin": "none, so any magnetic order is left out", "terminating_element": null, "segregated_element": null, "method": "Periodic cells of alternating semiconductor and contact, each with two interfaces and its own orientation of the contact, which takes the strain. The learned potential PET-MAD chose each cell's endings and arrangement. Our DFT code then relaxed all but the semiconductor's middle in r²SCAN (PAW, 480 eV). A barrier joins r²SCAN's Fermi level to the bulk's HSE06 band edges through the electrostatic potential in that middle, with spin–orbit coupling in the valence edge. It and the interface energy are means of the cell's two interfaces. The interface energy is against the bulk semiconductor and the strained contact, whose strain energy is the learned potential's, at the chemical potentials given, which are in the middle of any range that is left free, and against the pure element for any added atoms. That with no reservoir has each cell at the potentials that favour it least, of those that the two crystals allow with the difference between the two mixed elements held as given. A relaxation has settled once its forces are under 0.12 eV/Å and the next step promises under 0.03 eV, or once they are under 0.35 eV/Å and two steps have gained under 0.03 eV.", "check_against_measurements": {"summary": "The calculated electron barriers were compared with 84 published values, for cleanly laid metals and a few silicides on 16 semiconductors, and their difference between two semiconductors under one contact was 0.42 eV off (root mean square), or 0.38 eV without two partly finished cases. Diamond, SiC, GaN and ZnO were then set aside, as their barriers had been 0.6 to 1.2 eV off in separate checks of changing the contact, and on the other eleven it was 0.30 eV off, against 0.58 eV for predicting none, with barriers that were 0.16 eV too low on average, and nearly 0.4 eV on ZnS, ZnTe and CdTe. The difference between two contacts on one III–V crystal was worse than predicting none, and so was that between two nitrides or other such compounds on Si or Ge. On Ge, counting a later comparison, six of the seven contacts that were calculated under 0.35 eV measure 0.49 to 0.60. The ordered alloys, InAs, GaSb, AlSb, AlP, BP, BAs, BeTe, CdSe, the polar faces of CdS, compound contacts on any of these but Si and Ge, hole barriers, interface energies and the effect of changing the face are unchecked.", "properties": {"electron barrier": {"bar": "missed, with an error in a change of 0.42 eV, against a bar of 0.40 and 1.50 for predicting no change, once two partly finished cases are counted", "least_change_taken_as_resolved": "0.45 eV"}}, "failed": {"a barrier's change between two contacts on one III–V crystal": "an error in a change of 0.22 eV, against a bar of 0.40 and 0.17 for predicting no change", "a barrier's change between two nitrides or other such compounds on Si or Ge": "an error in a change of 0.36 eV, against a bar of 0.40 and 0.26 for predicting no change"}}, "notes": ["every interface is clean and at 0 K; the search lets the outer 3 to 4 Å of each crystal mix, which for a reactive metal can take up most or all of the contact, as that may be only 11 Å thick", "the search is short and can miss the lowest arrangement, and the barriers have no image lowering or band bending", "the k-mesh is shifted to leave out the zone's centre, so states at a band's very edge aren't sampled; a negative barrier means that the Fermi level lies in the band, and its size is rough", "VASP supplied the band edges' small steps from the k-mesh to the true extrema, and the spin–orbit shift", "the two mixed elements' chemical potentials differ as the energies of formation of CdTe and ZnTe do, or as nearly as the contact allows", "CdZnTe₂ is an ordered crystal, which stands for the alloy with equal parts", "a parent compound's calculated gap is 0.2 to 0.4 eV too narrow, so this crystal's is probably narrower than the real alloy's"], "caution": "Some of these results are doubtful; see the notes after them.", "electron_barrier_eV": 0.61, "hole_barrier_eV": 0.87, "hse06_band_gap_eV": 1.48, "interface_energy_J_per_m2": 1.31, "interface_energy_with_no_reservoir_J_per_m2": 1.72, "values_are": "means over the cells", "cells_without_a_result": 0, "barrier_standard_error_eV": 0.08, "barrier_standard_error_is": "from the difference between a cell's two interfaces", "chemical_potentials_against_the_elements_eV": {"Cd": -0.56, "Zn": -0.56, "Te": -0.56, "Co": -0.54, "Al": -0.54}, "cells": [{"contact_face": "(210)", "contact_strains_percent": [1.0, -5.1], "area_angstrom2": 85.5, "formula": "Al50Cd19Co45Te39Zn17", "electron_barrier_eV": 0.54, "hole_barrier_eV": 0.93, "interface_energy_J_per_m2": 1.2, "rough_electron_barriers_at_the_semiconductors_upper_and_lower_faces_from_the_field_in_its_middle_eV": [0.66, 0.43], "k_mesh": [4, 2, 1], "largest_force_eV_per_angstrom": 0.067, "relaxation_settled": true, "thickest_mixed_layer_angstrom": 0.0, "contact_atoms": 95, "contact_atoms_over_3.6_angstrom_from_the_semiconductors": 68, "structure_from_the_learned_potential": {"lattice_angstrom": [[0.0, 6.376, 0.0], [-13.403, 0.0, 0.0], [-3.732, 1.202, 40.875]], "species": ["Co", "Co", "Co", "Co", "Co", "Al", "Al", "Al", "Al", "Al", "Co", "Co", "Co", "Co", "Co", "Al", "Al", "Al", "Al", "Al", "Co", "Co", "Co", "Co", "Co", "Al", "Al", "Al", "Al", "Al", "Te", "Te", "Cd", "Te", "Te", "Te", "Zn", "Zn", "Te", "Cd", "Cd", "Cd", "Te", "Te", "Zn", "Te", "Zn", "Te", "Zn", "Te", "Te", "Cd", "Te", "Cd", "Te", "Cd", "Zn", "Te", "Zn", "Te", "Zn", "Te", "Te", "Cd", "Te", "Cd", "Te", "Cd", "Zn", "Te", "Zn", "Te", "Zn", "Te", "Te", "Cd", "Te", "Cd", "Te", "Cd", "Zn", "Te", "Zn", "Te", "Zn", "Te", "Te", "Cd", "Te", "Cd", "Te", "Cd", "Zn", "Zn", "Zn", "Te", "Te", "Te", "Te", "Te", "Te", "Cd", "Cd", "Cd", "Te", "Al", "Al", "Al", "Al", "Al", "Co", "Co", "Co", "Co", "Co", "Al", "Al", "Al", "Al", "Al", "Co", "Co", "Co", "Co", "Co", "Al", "Al", "Al", "Al", "Al", "Co", "Co", "Co", "Co", "Co", "Al", "Al", "Al", "Al", "Al", "Co", "Co", "Co", "Co", "Co", "Al", "Al", "Al", "Al", "Al", "Co", "Co", "Co", "Co", "Co", "Al", "Al", "Al", "Al", "Al", "Co", "Co", "Co", "Co", "Co", "Al", "Al", "Al", "Al", "Al"], "cartesian_positions_angstrom": [[-3.575, 4.201, -18.223], [-0.902, 4.202, -18.226], [-6.269, 4.188, -18.208], [-11.614, 4.189, -18.214], [-8.942, 4.19, -18.19], [-2.239, 6.144, -17.614], [-12.958, 6.136, -17.598], [-4.925, 6.135, -17.594], [-7.608, 6.118, -17.573], [-10.277, 6.118, -17.574], [-11.607, 1.68, -16.896], [-6.275, 1.679, -16.894], [-0.91, 1.706, -16.88], [-3.567, 1.706, -16.877], [-8.942, 1.692, -16.857], [-4.915, 3.564, -16.305], [-12.967, 3.565, -16.309], [-2.238, 3.651, -16.232], [-7.607, 3.592, -16.174], [-10.276, 3.592, -16.176], [-3.586, 5.589, -15.735], [-0.891, 5.589, -15.734], [-6.217, 5.506, -15.709], [-11.667, 5.508, -15.711], [-8.942, 5.504, -15.667], [-12.926, 1.06, -15.011], [-4.957, 1.058, -15.011], [-10.292, 0.935, -14.999], [-7.592, 0.936, -14.996], [-2.238, 1.005, -14.969], [-4.781, 4.601, -13.788], [-13.101, 4.594, -13.789], [-8.936, 5.259, -13.159], [-6.541, 1.537, -12.498], [-11.338, 1.534, -12.498], [-2.238, 1.465, -12.24], [-4.443, 0.044, -11.889], [-0.03, 0.045, -11.894], [-8.938, 4.937, -10.29], [-6.76, 3.186, -10.156], [-11.112, 3.183, -10.158], [-2.232, 3.284, -10.004], [-4.513, 4.883, -9.815], [-13.357, 4.884, -9.818], [-8.938, -0.018, -7.861], [-11.142, 1.484, -7.891], [-4.49, 0.073, -7.698], [-6.737, 1.485, -7.889], [-13.387, 0.071, -7.699], [-2.237, 1.482, -7.833], [-8.936, 4.912, -5.585], [-11.169, 3.188, -5.585], [-4.468, 4.912, -5.585], [-6.702, 3.188, -5.585], [-13.403, 4.912, -5.585], [-2.234, 3.188, -5.585], [-8.936, 0.0, -3.351], [-11.169, 1.464, -3.351], [-4.468, 0.0, -3.351], [-6.702, 1.464, -3.351], [-13.403, 0.0, -3.351], [-2.234, 1.464, -3.351], [-8.936, 4.912, -1.117], [-11.169, 3.188, -1.117], [-4.468, 4.912, -1.117], [-6.702, 3.188, -1.117], [-13.403, 4.912, -1.117], [-2.234, 3.188, -1.117], [-8.936, 0.0, 1.117], [-11.169, 1.464, 1.117], [-4.468, 0.0, 1.117], [-6.702, 1.464, 1.117], [-13.403, 0.0, 1.117], [-2.234, 1.464, 1.117], [-8.936, 4.912, 3.351], [-11.169, 3.188, 3.351], [-4.468, 4.912, 3.351], [-6.702, 3.188, 3.351], [-13.403, 4.912, 3.351], [-2.234, 3.188, 3.351], [-8.936, 0.0, 5.585], [-11.169, 1.464, 5.585], [-4.468, 0.0, 5.585], [-6.702, 1.464, 5.585], [-13.403, 0.0, 5.585], [-2.234, 1.464, 5.585], [-8.919, 4.881, 7.748], [-11.161, 3.2, 7.831], [-4.475, 4.82, 7.719], [-6.721, 3.139, 7.849], [-13.404, 4.931, 7.844], [-2.208, 3.163, 7.85], [-4.51, -0.058, 9.845], [-13.369, 0.144, 10.004], [-8.894, 6.297, 9.963], [-2.349, 1.43, 10.097], [-11.054, 1.496, 10.1], [-6.684, 1.428, 10.099], [-8.612, 4.609, 12.005], [-4.513, 4.848, 12.115], [-12.782, 5.012, 12.151], [-10.277, 2.306, 12.738], [-3.407, 2.16, 12.752], [-6.496, 2.343, 12.8], [-0.378, 2.14, 13.059], [-8.66, 6.053, 14.266], [-5.96, 6.013, 14.304], [-11.342, 6.05, 14.319], [-3.318, 6.0, 14.324], [-0.587, 5.942, 14.353], [-1.925, 1.481, 14.949], [-4.636, 1.507, 15.003], [-7.303, 1.457, 15.064], [-10.008, 1.46, 15.085], [-12.672, 1.505, 15.109], [-8.654, 3.402, 15.514], [-5.984, 3.427, 15.556], [-11.31, 3.429, 15.566], [-3.302, 3.418, 15.571], [-0.601, 3.45, 15.625], [-1.96, 5.325, 16.206], [-7.317, 5.314, 16.213], [-9.986, 5.317, 16.228], [-12.662, 5.338, 16.263], [-4.637, 5.328, 16.248], [-3.301, 0.892, 16.891], [-5.971, 0.882, 16.913], [-0.618, 0.883, 16.924], [-8.648, 0.872, 16.93], [-11.32, 0.875, 16.959], [-1.955, 2.817, 17.535], [-7.314, 2.818, 17.545], [-4.636, 2.824, 17.543], [-9.985, 2.816, 17.556], [-12.666, 2.82, 17.56], [-3.293, 4.737, 18.171], [-5.979, 4.735, 18.168], [-8.651, 4.733, 18.165], [-11.324, 4.731, 18.185], [-0.611, 4.736, 18.181], [-4.631, 0.274, 18.833], [-7.313, 0.271, 18.844], [-9.987, 0.267, 18.86], [-12.673, 0.268, 18.855], [-1.953, 0.273, 18.83], [-3.292, 2.196, 19.45], [-5.973, 2.198, 19.448], [-8.652, 2.198, 19.459], [-11.331, 2.195, 19.466], [-0.609, 2.195, 19.457], [-4.631, 4.109, 20.102], [-7.312, 4.11, 20.104], [-9.992, 4.108, 20.112], [-12.673, 4.106, 20.118], [-1.949, 4.107, 20.102], [-3.288, 6.022, 20.746], [-5.97, 6.024, 20.741], [-8.654, 6.02, 20.757], [-11.336, 6.018, 20.765], [-0.61, 6.02, 20.758], [-4.629, 1.574, 21.358], [-7.312, 1.574, 21.362], [-9.996, 1.569, 21.376], [-12.674, 1.568, 21.378], [-1.946, 1.57, 21.367], [-3.291, 3.48, 22.029], [-5.971, 3.486, 22.034], [-8.652, 3.479, 22.034], [-11.339, 3.479, 22.049], [-0.605, 3.479, 22.046]]}, "structure_relaxed_in_r2scan": {"lattice_angstrom": [[0.0, 6.376, 0.0], [-13.403, 0.0, 0.0], [-3.733, 1.181, 40.883]], "species": ["Co", "Co", "Co", "Co", "Co", "Al", "Al", "Al", "Al", "Al", "Co", "Co", "Co", "Co", "Co", "Al", "Al", "Al", "Al", "Al", "Co", "Co", "Co", "Co", "Co", "Al", "Al", "Al", "Al", "Al", "Te", "Te", "Cd", "Te", "Te", "Te", "Zn", "Zn", "Te", "Cd", "Cd", "Cd", "Te", "Te", "Zn", "Te", "Zn", "Te", "Zn", "Te", "Te", "Cd", "Te", "Cd", "Te", "Cd", "Zn", "Te", "Zn", "Te", "Zn", "Te", "Te", "Cd", "Te", "Cd", "Te", "Cd", "Zn", "Te", "Zn", "Te", "Zn", "Te", "Te", "Cd", "Te", "Cd", "Te", "Cd", "Zn", "Te", "Zn", "Te", "Zn", "Te", "Te", "Cd", "Te", "Cd", "Te", "Cd", "Zn", "Zn", "Zn", "Te", "Te", "Te", "Te", "Te", "Te", "Cd", "Cd", "Cd", "Te", "Al", "Al", "Al", "Al", "Al", "Co", "Co", "Co", "Co", "Co", "Al", "Al", "Al", "Al", "Al", "Co", "Co", "Co", "Co", "Co", "Al", "Al", "Al", "Al", "Al", "Co", "Co", "Co", "Co", "Co", "Al", "Al", "Al", "Al", "Al", "Co", "Co", "Co", "Co", "Co", "Al", "Al", "Al", "Al", "Al", "Co", "Co", "Co", "Co", "Co", "Al", "Al", "Al", "Al", "Al", "Co", "Co", "Co", "Co", "Co", "Al", "Al", "Al", "Al", "Al"], "cartesian_positions_angstrom": [[-3.576, 4.218, -18.234], [-0.905, 4.219, -18.237], [-6.269, 4.209, -18.221], [-11.616, 4.212, -18.228], [-8.944, 4.214, -18.187], [-2.242, 6.154, -17.592], [-12.964, 6.156, -17.596], [-4.922, 6.155, -17.592], [-7.602, 6.138, -17.548], [-10.281, 6.139, -17.551], [-11.611, 1.713, -16.912], [-6.275, 1.711, -16.908], [-0.915, 1.732, -16.913], [-3.566, 1.732, -16.909], [-8.944, 1.721, -16.84], [-4.913, 3.594, -16.324], [-12.972, 3.595, -16.328], [-2.241, 3.675, -16.224], [-7.597, 3.628, -16.167], [-10.288, 3.629, -16.169], [-3.603, 5.604, -15.725], [-0.878, 5.604, -15.727], [-6.2, 5.532, -15.708], [-11.685, 5.534, -15.712], [-8.944, 5.524, -15.667], [-12.943, 1.068, -15.044], [-4.943, 1.065, -15.038], [-10.31, 0.941, -14.992], [-7.574, 0.94, -14.992], [-2.242, 1.002, -14.996], [-4.78, 4.519, -13.795], [-13.105, 4.524, -13.801], [-8.936, 5.205, -13.179], [-6.646, 1.439, -12.433], [-11.229, 1.441, -12.432], [-2.235, 1.463, -12.262], [-4.448, 0.024, -11.939], [-0.021, 0.026, -11.936], [-8.937, 4.932, -10.261], [-6.765, 3.181, -10.175], [-11.108, 3.18, -10.174], [-2.236, 3.27, -10.035], [-4.513, 4.873, -9.826], [-13.361, 4.872, -9.827], [-8.937, -0.023, -7.871], [-11.142, 1.487, -7.873], [-4.49, 0.069, -7.721], [-6.732, 1.488, -7.873], [-13.384, 0.069, -7.722], [-2.235, 1.483, -7.829], [-8.936, 4.912, -5.585], [-11.169, 3.188, -5.585], [-4.468, 4.912, -5.585], [-6.702, 3.188, -5.585], [-13.403, 4.912, -5.585], [-2.234, 3.188, -5.585], [-8.936, 0.0, -3.351], [-11.169, 1.464, -3.351], [-4.468, 0.0, -3.351], [-6.702, 1.464, -3.351], [-13.403, 0.0, -3.351], [-2.234, 1.464, -3.351], [-8.936, 4.912, -1.117], [-11.169, 3.188, -1.117], [-4.468, 4.912, -1.117], [-6.702, 3.188, -1.117], [-13.403, 4.912, -1.117], [-2.234, 3.188, -1.117], [-8.936, 0.0, 1.117], [-11.169, 1.464, 1.117], [-4.468, 0.0, 1.117], [-6.702, 1.464, 1.117], [-13.403, 0.0, 1.117], [-2.234, 1.464, 1.117], [-8.936, 4.912, 3.351], [-11.169, 3.188, 3.351], [-4.468, 4.912, 3.351], [-6.702, 3.188, 3.351], [-13.403, 4.912, 3.351], [-2.234, 3.188, 3.351], [-8.936, 0.0, 5.585], [-11.169, 1.464, 5.585], [-4.468, 0.0, 5.585], [-6.702, 1.464, 5.585], [-13.403, 0.0, 5.585], [-2.234, 1.464, 5.585], [-8.913, 4.884, 7.742], [-11.156, 3.204, 7.838], [-4.472, 4.818, 7.715], [-6.719, 3.14, 7.859], [-13.399, 4.929, 7.83], [-2.203, 3.162, 7.862], [-4.499, -0.062, 9.852], [-13.361, 0.136, 10.002], [-8.903, 6.308, 9.962], [-2.334, 1.424, 10.09], [-11.056, 1.508, 10.093], [-6.674, 1.421, 10.086], [-8.59, 4.638, 11.988], [-4.469, 4.874, 12.144], [-12.722, 5.024, 12.15], [-10.249, 2.353, 12.747], [-3.432, 2.167, 12.763], [-6.523, 2.336, 12.806], [-0.395, 2.162, 13.084], [-8.663, 6.066, 14.258], [-5.959, 6.028, 14.322], [-11.342, 6.063, 14.342], [-3.319, 6.016, 14.343], [-0.587, 5.952, 14.361], [-1.932, 1.49, 14.958], [-4.641, 1.512, 15.005], [-7.303, 1.457, 15.063], [-10.01, 1.466, 15.08], [-12.691, 1.494, 15.11], [-8.661, 3.392, 15.519], [-5.989, 3.415, 15.569], [-11.316, 3.411, 15.582], [-3.312, 3.414, 15.591], [-0.598, 3.44, 15.642], [-1.962, 5.317, 16.212], [-7.32, 5.31, 16.208], [-9.989, 5.309, 16.222], [-12.664, 5.33, 16.264], [-4.641, 5.325, 16.246], [-3.305, 0.892, 16.884], [-5.973, 0.882, 16.906], [-0.62, 0.88, 16.928], [-8.653, 0.87, 16.912], [-11.325, 0.876, 16.947], [-1.958, 2.81, 17.542], [-7.32, 2.81, 17.544], [-4.639, 2.817, 17.55], [-9.989, 2.808, 17.559], [-12.671, 2.816, 17.574], [-3.297, 4.732, 18.169], [-5.984, 4.73, 18.163], [-8.655, 4.726, 18.16], [-11.325, 4.725, 18.18], [-0.611, 4.73, 18.182], [-4.632, 0.27, 18.828], [-7.318, 0.266, 18.832], [-9.992, 0.263, 18.852], [-12.675, 0.262, 18.854], [-1.957, 0.266, 18.828], [-3.295, 2.191, 19.455], [-5.978, 2.193, 19.452], [-8.656, 2.191, 19.462], [-11.332, 2.188, 19.474], [-0.61, 2.188, 19.467], [-4.633, 4.107, 20.099], [-7.316, 4.108, 20.101], [-9.997, 4.104, 20.113], [-12.675, 4.102, 20.122], [-1.95, 4.104, 20.105], [-3.293, 6.023, 20.751], [-5.975, 6.025, 20.742], [-8.656, 6.022, 20.758], [-11.337, 6.017, 20.77], [-0.609, 6.019, 20.764], [-4.633, 1.572, 21.369], [-7.313, 1.572, 21.372], [-10.001, 1.568, 21.388], [-12.676, 1.563, 21.398], [-1.947, 1.568, 21.38], [-3.293, 3.482, 22.033], [-5.975, 3.49, 22.031], [-8.655, 3.482, 22.037], [-11.342, 3.482, 22.064], [-0.603, 3.482, 22.061]]}}, {"contact_face": "(210)", "contact_strains_percent": [5.5, 1.0], "area_angstrom2": 57.0, "formula": "Al30Cd12Co28Te26Zn13", "electron_barrier_eV": 0.5, "hole_barrier_eV": 0.97, "interface_energy_J_per_m2": 1.31, "rough_electron_barriers_at_the_semiconductors_upper_and_lower_faces_from_the_field_in_its_middle_eV": [0.74, 0.27], "k_mesh": [4, 4, 1], "largest_force_eV_per_angstrom": 0.064, "relaxation_settled": true, "thickest_mixed_layer_angstrom": 0.0, "contact_atoms": 58, "contact_atoms_over_3.6_angstrom_from_the_semiconductors": 40, "structure_from_the_learned_potential": {"lattice_angstrom": [[0.0, 6.376, 0.0], [-8.936, 0.0, 0.0], [3.675, 1.391, 40.844]], "species": ["Co", "Co", "Co", "Al", "Al", "Al", "Co", "Co", "Co", "Al", "Al", "Al", "Co", "Co", "Co", "Al", "Al", "Al", "Co", "Te", "Te", "Te", "Te", "Zn", "Zn", "Cd", "Cd", "Te", "Te", "Zn", "Te", "Zn", "Te", "Te", "Cd", "Te", "Cd", "Zn", "Te", "Zn", "Te", "Te", "Cd", "Te", "Cd", "Zn", "Te", "Zn", "Te", "Te", "Cd", "Te", "Cd", "Zn", "Te", "Zn", "Te", "Te", "Cd", "Te", "Cd", "Zn", "Zn", "Te", "Te", "Te", "Te", "Cd", "Cd", "Zn", "Al", "Al", "Al", "Co", "Co", "Co", "Al", "Al", "Al", "Co", "Co", "Co", "Al", "Al", "Al", "Co", "Co", "Co", "Al", "Al", "Al", "Co", "Co", "Co", "Al", "Al", "Al", "Co", "Co", "Co", "Al", "Al", "Al", "Co", "Co", "Co", "Al", "Al", "Al"], "cartesian_positions_angstrom": [[-8.206, 3.997, -18.463], [-5.221, 3.997, -18.464], [-2.247, 3.986, -18.453], [-6.714, 5.91, -17.868], [-0.782, 5.908, -17.837], [-3.714, 5.906, -17.838], [-2.246, 1.469, -17.214], [-8.17, 1.463, -17.212], [-5.257, 1.462, -17.212], [-3.796, 3.336, -16.584], [-0.697, 3.337, -16.584], [-6.713, 3.426, -16.559], [-5.192, 5.362, -16.05], [-8.236, 5.363, -16.051], [-2.244, 5.19, -15.86], [-3.704, 0.842, -15.394], [-0.787, 0.842, -15.393], [-6.712, 0.756, -15.364], [-2.244, 2.706, -14.728], [-0.415, 4.536, -14.013], [-4.076, 4.533, -14.012], [-6.709, 1.311, -12.565], [-2.238, 1.586, -12.409], [-4.389, 0.04, -12.053], [-0.088, 0.037, -12.05], [-6.702, 3.139, -10.255], [-2.235, 3.209, -10.06], [-4.49, 4.89, -9.942], [-8.917, 4.888, -9.941], [-4.495, 0.03, -7.749], [-6.706, 1.512, -7.905], [-8.914, 0.032, -7.749], [-2.238, 1.461, -7.853], [-4.468, 4.912, -5.585], [-6.702, 3.188, -5.585], [-8.936, 4.912, -5.585], [-2.234, 3.188, -5.585], [-4.468, 0.0, -3.351], [-6.702, 1.464, -3.351], [-8.936, 0.0, -3.351], [-2.234, 1.464, -3.351], [-4.468, 4.912, -1.117], [-6.702, 3.188, -1.117], [-8.936, 4.912, -1.117], [-2.234, 3.188, -1.117], [-4.468, 0.0, 1.117], [-6.702, 1.464, 1.117], [-8.936, 0.0, 1.117], [-2.234, 1.464, 1.117], [-4.468, 4.912, 3.351], [-6.702, 3.188, 3.351], [-8.936, 4.912, 3.351], [-2.234, 3.188, 3.351], [-4.468, 0.0, 5.585], [-6.702, 1.464, 5.585], [-8.936, 0.0, 5.585], [-2.234, 1.464, 5.585], [-4.454, 4.849, 7.745], [-6.698, 3.156, 7.861], [-8.93, 4.88, 7.762], [-2.215, 3.145, 7.867], [-4.443, -0.04, 9.905], [-8.925, -0.043, 9.968], [-6.661, 1.431, 10.112], [-2.234, 1.444, 10.142], [-8.745, 4.641, 11.987], [-4.455, 4.85, 12.133], [-6.118, 2.283, 12.806], [-2.975, 2.252, 12.815], [-0.098, 2.264, 13.158], [-0.052, 6.028, 14.251], [-5.963, 6.046, 14.302], [-3.096, 6.045, 14.31], [-1.554, 1.499, 14.936], [-7.503, 1.506, 14.936], [-4.534, 1.549, 14.966], [-6.027, 3.458, 15.524], [-3.034, 3.454, 15.528], [-0.062, 3.454, 15.556], [-1.559, 5.367, 16.134], [-7.493, 5.369, 16.146], [-4.533, 5.371, 16.201], [-0.059, 0.912, 16.79], [-3.049, 0.925, 16.8], [-6.015, 0.927, 16.801], [-1.552, 2.836, 17.422], [-7.506, 2.839, 17.425], [-4.531, 2.851, 17.428], [-3.032, 4.753, 18.032], [-6.028, 4.752, 18.038], [-0.061, 4.756, 18.022], [-4.531, 0.287, 18.674], [-7.509, 0.289, 18.669], [-1.547, 0.287, 18.661], [-3.043, 2.204, 19.274], [-6.018, 2.204, 19.277], [-0.061, 2.203, 19.273], [-4.529, 4.116, 19.901], [-7.51, 4.112, 19.906], [-1.548, 4.114, 19.896], [-3.039, 6.024, 20.52], [-6.022, 6.026, 20.528], [-0.06, 6.025, 20.524], [-4.53, 1.564, 21.134], [-7.508, 1.57, 21.151], [-1.548, 1.564, 21.13], [-3.039, 3.484, 21.761], [-6.007, 3.475, 21.764], [-0.074, 3.474, 21.764]]}, "structure_relaxed_in_r2scan": {"lattice_angstrom": [[0.0, 6.376, 0.0], [-8.936, 0.0, 0.0], [3.676, 1.391, 40.829]], "species": ["Co", "Co", "Co", "Al", "Al", "Al", "Co", "Co", "Co", "Al", "Al", "Al", "Co", "Co", "Co", "Al", "Al", "Al", "Co", "Te", "Te", "Te", "Te", "Zn", "Zn", "Cd", "Cd", "Te", "Te", "Zn", "Te", "Zn", "Te", "Te", "Cd", "Te", "Cd", "Zn", "Te", "Zn", "Te", "Te", "Cd", "Te", "Cd", "Zn", "Te", "Zn", "Te", "Te", "Cd", "Te", "Cd", "Zn", "Te", "Zn", "Te", "Te", "Cd", "Te", "Cd", "Zn", "Zn", "Te", "Te", "Te", "Te", "Cd", "Cd", "Zn", "Al", "Al", "Al", "Co", "Co", "Co", "Al", "Al", "Al", "Co", "Co", "Co", "Al", "Al", "Al", "Co", "Co", "Co", "Al", "Al", "Al", "Co", "Co", "Co", "Al", "Al", "Al", "Co", "Co", "Co", "Al", "Al", "Al", "Co", "Co", "Co", "Al", "Al", "Al"], "cartesian_positions_angstrom": [[-8.204, 4.001, -18.464], [-5.218, 4.001, -18.465], [-2.244, 3.995, -18.456], [-6.71, 5.916, -17.851], [-0.774, 5.917, -17.839], [-3.714, 5.917, -17.84], [-2.244, 1.481, -17.223], [-8.174, 1.478, -17.217], [-5.248, 1.478, -17.219], [-3.781, 3.354, -16.595], [-0.706, 3.354, -16.594], [-6.711, 3.434, -16.56], [-5.176, 5.376, -16.051], [-8.245, 5.375, -16.052], [-2.244, 5.191, -15.835], [-3.71, 0.855, -15.41], [-0.777, 0.856, -15.41], [-6.71, 0.756, -15.39], [-2.244, 2.708, -14.712], [-0.416, 4.527, -14.025], [-4.074, 4.523, -14.024], [-6.707, 1.317, -12.573], [-2.24, 1.564, -12.398], [-4.387, 0.021, -12.058], [-0.091, 0.022, -12.056], [-6.704, 3.116, -10.28], [-2.238, 3.214, -10.081], [-4.5, 4.873, -9.932], [-8.91, 4.872, -9.932], [-4.497, 0.032, -7.76], [-6.704, 1.518, -7.894], [-8.91, 0.032, -7.76], [-2.236, 1.461, -7.85], [-4.468, 4.912, -5.585], [-6.702, 3.188, -5.585], [-8.936, 4.912, -5.585], [-2.234, 3.188, -5.585], [-4.468, 0.0, -3.351], [-6.702, 1.464, -3.351], [-8.936, 0.0, -3.351], [-2.234, 1.464, -3.351], [-4.468, 4.912, -1.117], [-6.702, 3.188, -1.117], [-8.936, 4.912, -1.117], [-2.234, 3.188, -1.117], [-4.468, 0.0, 1.117], [-6.702, 1.464, 1.117], [-8.936, 0.0, 1.117], [-2.234, 1.464, 1.117], [-4.468, 4.912, 3.351], [-6.702, 3.188, 3.351], [-8.936, 4.912, 3.351], [-2.234, 3.188, 3.351], [-4.468, 0.0, 5.585], [-6.702, 1.464, 5.585], [-8.936, 0.0, 5.585], [-2.234, 1.464, 5.585], [-4.468, 4.853, 7.746], [-6.71, 3.159, 7.877], [-8.937, 4.887, 7.763], [-2.226, 3.157, 7.874], [-4.469, -0.037, 9.918], [-8.949, -0.03, 9.975], [-6.687, 1.435, 10.115], [-2.263, 1.445, 10.12], [-8.924, 4.646, 11.992], [-4.48, 4.89, 12.179], [-6.084, 2.241, 12.829], [-2.965, 2.235, 12.826], [-0.058, 2.251, 13.169], [-0.047, 6.039, 14.252], [-5.951, 6.057, 14.334], [-3.088, 6.056, 14.329], [-1.541, 1.499, 14.949], [-7.501, 1.501, 14.952], [-4.523, 1.555, 14.975], [-6.022, 3.442, 15.538], [-3.022, 3.444, 15.532], [-0.055, 3.445, 15.558], [-1.555, 5.359, 16.134], [-7.488, 5.359, 16.138], [-4.521, 5.358, 16.196], [-0.055, 0.902, 16.776], [-3.042, 0.922, 16.79], [-6.004, 0.921, 16.794], [-1.544, 2.834, 17.42], [-7.503, 2.832, 17.424], [-4.524, 2.846, 17.431], [-3.025, 4.749, 18.025], [-6.021, 4.75, 18.028], [-0.056, 4.753, 18.015], [-4.524, 0.286, 18.669], [-7.505, 0.29, 18.663], [-1.543, 0.288, 18.651], [-3.037, 2.201, 19.27], [-6.01, 2.202, 19.273], [-0.058, 2.202, 19.268], [-4.524, 4.119, 19.891], [-7.506, 4.114, 19.894], [-1.543, 4.116, 19.887], [-3.033, 6.029, 20.513], [-6.015, 6.031, 20.517], [-0.058, 6.03, 20.514], [-4.524, 1.567, 21.127], [-7.504, 1.576, 21.14], [-1.546, 1.567, 21.121], [-3.036, 3.49, 21.752], [-6.0, 3.481, 21.751], [-0.071, 3.48, 21.75]]}}, {"contact_face": "(100)", "contact_strains_percent": [0.1, -4.8], "area_angstrom2": 114.0, "formula": "Al75Cd21Co60Te50Zn23", "electron_barrier_eV": 0.63, "hole_barrier_eV": 0.85, "interface_energy_J_per_m2": 1.18, "rough_electron_barriers_at_the_semiconductors_upper_and_lower_faces_from_the_field_in_its_middle_eV": [0.68, 0.57], "k_mesh": [4, 2, 1], "largest_force_eV_per_angstrom": 0.058, "relaxation_settled": true, "thickest_mixed_layer_angstrom": 0.0, "contact_atoms": 135, "contact_atoms_over_3.6_angstrom_from_the_semiconductors": 104, "structure_from_the_learned_potential": {"lattice_angstrom": [[-8.936, 0.0, 0.0], [-4.468, -12.753, 0.0], [-1.092, -2.193, 41.44]], "species": ["Al", "Al", "Al", "Al", "Al", "Al", "Al", "Al", "Al", "Al", "Al", "Al", "Al", "Al", "Al", "Co", "Co", "Co", "Co", "Co", "Co", "Co", "Co", "Co", "Co", "Co", "Co", "Co", "Co", "Co", "Al", "Al", "Al", "Al", "Al", "Al", "Al", "Al", "Al", "Al", "Al", "Al", "Al", "Al", "Al", "Te", "Te", "Zn", "Zn", "Te", "Zn", "Te", "Te", "Te", "Te", "Te", "Cd", "Cd", "Cd", "Cd", "Te", "Zn", "Te", "Zn", "Te", "Zn", "Te", "Zn", "Te", "Te", "Cd", "Te", "Cd", "Te", "Cd", "Te", "Cd", "Zn", "Te", "Zn", "Te", "Zn", "Te", "Zn", "Te", "Te", "Cd", "Te", "Cd", "Te", "Cd", "Te", "Cd", "Zn", "Te", "Zn", "Te", "Zn", "Te", "Zn", "Te", "Te", "Cd", "Te", "Cd", "Te", "Cd", "Te", "Cd", "Zn", "Te", "Zn", "Te", "Zn", "Te", "Zn", "Te", "Te", "Cd", "Te", "Cd", "Te", "Cd", "Te", "Cd", "Zn", "Zn", "Zn", "Te", "Zn", "Te", "Te", "Te", "Cd", "Te", "Te", "Te", "Te", "Te", "Al", "Al", "Al", "Al", "Al", "Al", "Al", "Al", "Al", "Al", "Al", "Al", "Al", "Al", "Al", "Co", "Co", "Co", "Co", "Co", "Co", "Co", "Co", "Co", "Co", "Co", "Co", "Co", "Co", "Co", "Al", "Al", "Al", "Al", "Al", "Al", "Al", "Al", "Al", "Al", "Al", "Al", "Al", "Al", "Al", "Co", "Co", "Co", "Co", "Co", "Co", "Co", "Co", "Co", "Co", "Co", "Co", "Co", "Co", "Co", "Al", "Al", "Al", "Al", "Al", "Al", "Al", "Al", "Al", "Al", "Al", "Al", "Al", "Al", "Al", "Co", "Co", "Co", "Co", "Co", "Co", "Co", "Co", "Co", "Co", "Co", "Co", "Co", "Co", "Co"], "cartesian_positions_angstrom": [[-7.409, -12.16, -17.917], [-2.03, -1.97, -17.895], [-4.74, -2.825, -17.89], [-4.71, -11.311, -17.884], [-5.636, -0.262, -17.879], [-3.832, -5.38, -17.866], [-5.609, -8.755, -17.865], [-8.306, -9.607, -17.867], [-10.076, -4.522, -17.858], [-6.516, -6.212, -17.85], [-10.981, -10.462, -17.852], [-8.297, -1.123, -17.847], [-7.402, -3.669, -17.841], [-2.94, -7.922, -17.832], [-9.193, -7.071, -17.83], [-3.836, -1.11, -16.53], [-6.507, -10.472, -16.486], [-2.934, -3.67, -16.433], [-1.161, -0.256, -16.431], [-11.872, -12.166, -16.386], [-10.981, -6.226, -16.378], [-5.604, -4.52, -16.358], [-9.187, -11.32, -16.368], [-8.296, -5.363, -16.358], [-7.39, -7.918, -16.357], [-4.735, -7.054, -16.342], [-3.835, -9.627, -16.338], [-6.51, -1.963, -16.331], [-10.091, -8.783, -16.324], [-9.182, -2.826, -16.318], [-2.056, -1.955, -15.061], [-4.69, -2.788, -15.041], [-7.401, -12.174, -15.034], [-4.754, -11.344, -14.989], [-8.261, -9.632, -14.985], [-5.594, -0.259, -14.981], [-5.618, -8.79, -14.977], [-3.788, -5.345, -14.953], [-10.112, -4.533, -14.934], [-6.515, -6.204, -14.924], [-10.995, -10.477, -14.901], [-2.96, -7.916, -14.89], [-8.335, -1.093, -14.898], [-7.393, -3.668, -14.886], [-9.188, -7.1, -14.877], [-3.664, -1.222, -13.006], [-6.498, -10.31, -12.806], [-3.479, -7.346, -12.498], [-8.363, -0.382, -12.502], [-6.882, -4.803, -12.446], [-9.022, -6.535, -12.443], [-2.297, -4.817, -12.385], [-10.99, -11.206, -12.336], [-9.0, -1.425, -10.12], [-8.923, -7.795, -10.076], [-4.405, -7.785, -10.03], [-11.123, -9.549, -10.011], [-6.665, -9.477, -10.027], [-6.751, -3.16, -9.971], [-2.375, -3.081, -9.997], [-4.602, -1.429, -9.859], [-8.925, -6.396, -7.808], [-11.207, -11.281, -7.817], [-4.416, -6.322, -7.772], [-6.722, -11.269, -7.878], [-4.507, 0.025, -7.727], [-6.702, -4.947, -7.821], [-8.961, -0.003, -7.828], [-2.189, -4.894, -7.848], [-8.936, -7.841, -5.585], [-11.169, -9.564, -5.585], [-4.468, -7.841, -5.585], [-6.702, -9.564, -5.585], [-4.468, -1.464, -5.585], [-6.702, -3.188, -5.585], [-8.936, -1.464, -5.585], [-2.234, -3.188, -5.585], [-8.936, -6.376, -3.351], [-11.169, -11.288, -3.351], [-4.468, -6.376, -3.351], [-6.702, -11.288, -3.351], [-4.468, 0.0, -3.351], [-6.702, -4.912, -3.351], [-8.936, 0.0, -3.351], [-2.234, -4.912, -3.351], [-8.936, -7.841, -1.117], [-11.169, -9.564, -1.117], [-4.468, -7.841, -1.117], [-6.702, -9.564, -1.117], [-4.468, -1.464, -1.117], [-6.702, -3.188, -1.117], [-8.936, -1.464, -1.117], [-2.234, -3.188, -1.117], [-8.936, -6.376, 1.117], [-11.169, -11.288, 1.117], [-4.468, -6.376, 1.117], [-6.702, -11.288, 1.117], [-4.468, 0.0, 1.117], [-6.702, -4.912, 1.117], [-8.936, 0.0, 1.117], [-2.234, -4.912, 1.117], [-8.936, -7.841, 3.351], [-11.169, -9.564, 3.351], [-4.468, -7.841, 3.351], [-6.702, -9.564, 3.351], [-4.468, -1.464, 3.351], [-6.702, -3.188, 3.351], [-8.936, -1.464, 3.351], [-2.234, -3.188, 3.351], [-8.936, -6.376, 5.585], [-11.169, -11.288, 5.585], [-4.468, -6.376, 5.585], [-6.702, -11.288, 5.585], [-4.468, 0.0, 5.585], [-6.702, -4.912, 5.585], [-8.936, 0.0, 5.585], [-2.234, -4.912, 5.585], [-9.011, -7.944, 7.706], [-11.194, -9.75, 7.94], [-4.393, -7.877, 7.736], [-6.669, -9.456, 7.704], [-4.467, -1.472, 7.848], [-6.722, -3.211, 7.879], [-8.932, -1.445, 7.87], [-2.217, -3.229, 7.912], [-4.526, -6.004, 9.524], [-9.069, -6.103, 9.522], [-8.946, -12.488, 9.856], [-6.589, -11.186, 9.898], [-13.227, -12.653, 10.048], [-6.826, -4.935, 10.134], [-2.298, -4.858, 10.25], [-11.111, -11.119, 10.353], [-6.773, -9.821, 12.332], [-4.197, -8.487, 12.498], [-8.68, -1.218, 12.585], [-3.83, -0.106, 12.643], [-9.114, -7.696, 12.674], [-4.941, -3.661, 12.796], [-4.038, -10.045, 14.816], [-1.364, -0.744, 14.835], [-12.11, -12.704, 14.851], [-6.667, -2.479, 14.874], [-9.383, -11.821, 14.878], [-4.053, -1.619, 14.885], [-4.907, -7.552, 14.895], [-8.524, -5.918, 14.899], [-3.19, -4.15, 14.901], [-6.738, -10.931, 14.9], [-7.604, -8.446, 14.904], [-10.234, -9.196, 14.91], [-9.373, -3.273, 14.925], [-5.808, -5.004, 14.938], [-11.185, -6.722, 14.976], [-11.19, -10.953, 16.177], [-4.926, -11.798, 16.248], [-10.282, -5.005, 16.26], [-7.606, -4.157, 16.264], [-2.246, -2.445, 16.267], [-6.714, -6.724, 16.275], [-5.833, -0.77, 16.291], [-4.031, -5.857, 16.336], [-8.51, -10.114, 16.336], [-3.114, -8.412, 16.356], [-7.597, -12.652, 16.359], [-5.798, -9.246, 16.36], [-8.492, -1.61, 16.364], [-4.925, -3.303, 16.434], [-9.389, -7.56, 16.432], [-12.072, -12.643, 17.776], [-4.024, -10.117, 17.787], [-9.406, -11.815, 17.788], [-1.341, -0.748, 17.79], [-9.399, -3.308, 17.795], [-6.706, -10.959, 17.801], [-3.128, -4.151, 17.808], [-8.49, -5.85, 17.807], [-5.827, -5.015, 17.813], [-6.721, -2.459, 17.813], [-4.028, -1.595, 17.815], [-4.92, -7.561, 17.816], [-10.293, -9.28, 17.815], [-7.598, -8.411, 17.819], [-11.176, -6.702, 17.828], [-4.026, -5.86, 19.255], [-10.282, -5.003, 19.252], [-7.612, -4.162, 19.251], [-4.927, -3.306, 19.266], [-5.815, -9.263, 19.256], [-3.134, -8.42, 19.26], [-9.387, -7.559, 19.267], [-6.707, -6.71, 19.255], [-7.599, -12.656, 19.253], [-4.914, -11.804, 19.245], [-11.182, -10.964, 19.249], [-8.503, -10.116, 19.253], [-2.236, -2.454, 19.247], [-8.498, -1.603, 19.248], [-5.824, -0.748, 19.249], [-5.82, -5.011, 20.69], [-3.135, -4.158, 20.687], [-9.39, -3.305, 20.687], [-6.716, -2.456, 20.685], [-7.605, -8.413, 20.692], [-4.92, -7.563, 20.693], [-11.176, -6.713, 20.696], [-8.499, -5.864, 20.695], [-9.393, -11.806, 20.69], [-6.709, -10.956, 20.688], [-4.029, -10.109, 20.694], [-10.285, -9.261, 20.698], [-4.03, -1.602, 20.682], [-1.346, -0.75, 20.683], [-12.075, -12.657, 20.69], [-4.025, -5.866, 22.124], [-10.275, -5.012, 22.132], [-7.615, -4.163, 22.128], [-4.929, -3.308, 22.1], [-5.816, -9.261, 22.13], [-3.134, -8.42, 22.138], [-9.389, -7.562, 22.139], [-6.713, -6.717, 22.13], [-7.599, -12.651, 22.111], [-4.915, -11.801, 22.132], [-11.18, -10.958, 22.14], [-8.498, -10.105, 22.135], [-2.231, -2.458, 22.112], [-8.497, -1.606, 22.125], [-5.826, -0.75, 22.122]]}, "structure_relaxed_in_r2scan": {"lattice_angstrom": [[-8.936, 0.0, 0.0], [-4.468, -12.753, 0.0], [-1.091, -2.19, 41.458]], "species": ["Al", "Al", "Al", "Al", "Al", "Al", "Al", "Al", "Al", "Al", "Al", "Al", "Al", "Al", "Al", "Co", "Co", "Co", "Co", "Co", "Co", "Co", "Co", "Co", "Co", "Co", "Co", "Co", "Co", "Co", "Al", "Al", "Al", "Al", "Al", "Al", "Al", "Al", "Al", "Al", "Al", "Al", "Al", "Al", "Al", "Te", "Te", "Zn", "Zn", "Te", "Zn", "Te", "Te", "Te", "Te", "Te", "Cd", "Cd", "Cd", "Cd", "Te", "Zn", "Te", "Zn", "Te", "Zn", "Te", "Zn", "Te", "Te", "Cd", "Te", "Cd", "Te", "Cd", "Te", "Cd", "Zn", "Te", "Zn", "Te", "Zn", "Te", "Zn", "Te", "Te", "Cd", "Te", "Cd", "Te", "Cd", "Te", "Cd", "Zn", "Te", "Zn", "Te", "Zn", "Te", "Zn", "Te", "Te", "Cd", "Te", "Cd", "Te", "Cd", "Te", "Cd", "Zn", "Te", "Zn", "Te", "Zn", "Te", "Zn", "Te", "Te", "Cd", "Te", "Cd", "Te", "Cd", "Te", "Cd", "Zn", "Zn", "Zn", "Te", "Zn", "Te", "Te", "Te", "Cd", "Te", "Te", "Te", "Te", "Te", "Al", "Al", "Al", "Al", "Al", "Al", "Al", "Al", "Al", "Al", "Al", "Al", "Al", "Al", "Al", "Co", "Co", "Co", "Co", "Co", "Co", "Co", "Co", "Co", "Co", "Co", "Co", "Co", "Co", "Co", "Al", "Al", "Al", "Al", "Al", "Al", "Al", "Al", "Al", "Al", "Al", "Al", "Al", "Al", "Al", "Co", "Co", "Co", "Co", "Co", "Co", "Co", "Co", "Co", "Co", "Co", "Co", "Co", "Co", "Co", "Al", "Al", "Al", "Al", "Al", "Al", "Al", "Al", "Al", "Al", "Al", "Al", "Al", "Al", "Al", "Co", "Co", "Co", "Co", "Co", "Co", "Co", "Co", "Co", "Co", "Co", "Co", "Co", "Co", "Co"], "cartesian_positions_angstrom": [[-7.405, -12.163, -17.933], [-2.034, -1.963, -17.911], [-4.738, -2.818, -17.904], [-4.714, -11.314, -17.896], [-5.63, -0.268, -17.895], [-3.832, -5.376, -17.872], [-5.612, -8.758, -17.873], [-8.301, -9.611, -17.876], [-10.077, -4.521, -17.864], [-6.512, -6.21, -17.852], [-10.977, -10.464, -17.859], [-8.296, -1.122, -17.851], [-7.402, -3.666, -17.842], [-2.939, -7.921, -17.837], [-9.19, -7.073, -17.836], [-3.839, -1.108, -16.56], [-6.506, -10.474, -16.492], [-2.935, -3.661, -16.458], [-1.157, -0.256, -16.44], [-11.868, -12.167, -16.399], [-10.979, -6.229, -16.388], [-5.599, -4.506, -16.363], [-9.187, -11.319, -16.394], [-8.299, -5.362, -16.363], [-7.393, -7.914, -16.372], [-4.735, -7.054, -16.345], [-3.833, -9.627, -16.357], [-6.512, -1.962, -16.33], [-10.09, -8.785, -16.333], [-9.192, -2.823, -16.329], [-2.07, -1.945, -15.07], [-4.665, -2.767, -15.042], [-7.408, -12.19, -15.052], [-4.757, -11.347, -15.001], [-8.255, -9.639, -14.995], [-5.571, -0.26, -14.995], [-5.622, -8.794, -14.986], [-3.776, -5.338, -14.974], [-10.118, -4.534, -14.952], [-6.519, -6.197, -14.937], [-10.991, -10.488, -14.913], [-2.951, -7.922, -14.879], [-8.329, -1.095, -14.888], [-7.395, -3.661, -14.892], [-9.193, -7.103, -14.872], [-3.626, -1.21, -13.0], [-6.502, -10.292, -12.832], [-3.389, -7.367, -12.496], [-8.324, -0.442, -12.485], [-6.901, -4.809, -12.476], [-9.028, -6.588, -12.442], [-2.306, -4.79, -12.41], [-10.99, -11.213, -12.345], [-9.016, -1.429, -10.111], [-8.927, -7.797, -10.06], [-4.396, -7.765, -10.066], [-11.135, -9.55, -10.032], [-6.654, -9.458, -10.035], [-6.787, -3.173, -9.965], [-2.408, -3.059, -10.019], [-4.646, -1.443, -9.813], [-8.934, -6.389, -7.806], [-11.21, -11.267, -7.819], [-4.404, -6.328, -7.786], [-6.723, -11.264, -7.878], [-4.517, 0.036, -7.721], [-6.702, -4.959, -7.814], [-8.958, 0.001, -7.832], [-2.189, -4.88, -7.854], [-8.936, -7.841, -5.585], [-11.169, -9.564, -5.585], [-4.468, -7.841, -5.585], [-6.702, -9.564, -5.585], [-4.468, -1.464, -5.585], [-6.702, -3.188, -5.585], [-8.936, -1.464, -5.585], [-2.234, -3.188, -5.585], [-8.936, -6.376, -3.351], [-11.169, -11.288, -3.351], [-4.468, -6.376, -3.351], [-6.702, -11.288, -3.351], [-4.468, 0.0, -3.351], [-6.702, -4.912, -3.351], [-8.936, 0.0, -3.351], [-2.234, -4.912, -3.351], [-8.936, -7.841, -1.117], [-11.169, -9.564, -1.117], [-4.468, -7.841, -1.117], [-6.702, -9.564, -1.117], [-4.468, -1.464, -1.117], [-6.702, -3.188, -1.117], [-8.936, -1.464, -1.117], [-2.234, -3.188, -1.117], [-8.936, -6.376, 1.117], [-11.169, -11.288, 1.117], [-4.468, -6.376, 1.117], [-6.702, -11.288, 1.117], [-4.468, 0.0, 1.117], [-6.702, -4.912, 1.117], [-8.936, 0.0, 1.117], [-2.234, -4.912, 1.117], [-8.936, -7.841, 3.351], [-11.169, -9.564, 3.351], [-4.468, -7.841, 3.351], [-6.702, -9.564, 3.351], [-4.468, -1.464, 3.351], [-6.702, -3.188, 3.351], [-8.936, -1.464, 3.351], [-2.234, -3.188, 3.351], [-8.936, -6.376, 5.585], [-11.169, -11.288, 5.585], [-4.468, -6.376, 5.585], [-6.702, -11.288, 5.585], [-4.468, 0.0, 5.585], [-6.702, -4.912, 5.585], [-8.936, 0.0, 5.585], [-2.234, -4.912, 5.585], [-9.02, -7.954, 7.706], [-11.212, -9.752, 7.946], [-4.4, -7.866, 7.749], [-6.671, -9.463, 7.728], [-4.48, -1.486, 7.845], [-6.722, -3.243, 7.906], [-8.935, -1.481, 7.843], [-2.239, -3.244, 7.922], [-4.536, -6.017, 9.577], [-9.085, -6.123, 9.532], [-8.957, -12.505, 9.858], [-6.593, -11.221, 9.906], [-13.232, -12.669, 9.993], [-6.853, -4.95, 10.158], [-2.296, -4.849, 10.255], [-11.132, -11.143, 10.349], [-6.701, -9.869, 12.37], [-4.208, -8.402, 12.498], [-8.662, -1.311, 12.635], [-3.864, -0.121, 12.654], [-9.269, -7.542, 12.725], [-4.922, -3.678, 12.805], [-4.032, -10.033, 14.819], [-1.359, -0.739, 14.857], [-12.109, -12.706, 14.862], [-6.674, -2.475, 14.872], [-9.382, -11.827, 14.882], [-4.048, -1.623, 14.881], [-4.897, -7.547, 14.899], [-8.514, -5.919, 14.89], [-3.185, -4.148, 14.892], [-6.74, -10.921, 14.871], [-7.602, -8.459, 14.876], [-10.232, -9.204, 14.934], [-9.371, -3.256, 14.901], [-5.803, -5.004, 14.927], [-11.159, -6.732, 14.923], [-11.187, -10.955, 16.199], [-4.922, -11.786, 16.247], [-10.287, -5.0, 16.25], [-7.612, -4.157, 16.25], [-2.243, -2.442, 16.266], [-6.705, -6.724, 16.265], [-5.83, -0.773, 16.291], [-4.016, -5.859, 16.33], [-8.504, -10.112, 16.334], [-3.108, -8.402, 16.352], [-7.59, -12.644, 16.346], [-5.79, -9.239, 16.347], [-8.49, -1.605, 16.373], [-4.924, -3.304, 16.412], [-9.377, -7.555, 16.423], [-12.071, -12.644, 17.774], [-4.023, -10.108, 17.782], [-9.397, -11.814, 17.779], [-1.342, -0.746, 17.782], [-9.395, -3.309, 17.788], [-6.701, -10.949, 17.792], [-3.128, -4.148, 17.795], [-8.492, -5.847, 17.795], [-5.822, -5.012, 17.798], [-6.714, -2.462, 17.804], [-4.026, -1.597, 17.801], [-4.915, -7.559, 17.807], [-10.286, -9.268, 17.81], [-7.591, -8.408, 17.809], [-11.164, -6.7, 17.816], [-4.023, -5.858, 19.245], [-10.282, -5.002, 19.246], [-7.611, -4.162, 19.237], [-4.924, -3.307, 19.256], [-5.814, -9.257, 19.257], [-3.133, -8.414, 19.256], [-9.382, -7.553, 19.27], [-6.705, -6.707, 19.245], [-7.596, -12.652, 19.244], [-4.914, -11.801, 19.234], [-11.178, -10.959, 19.235], [-8.499, -10.112, 19.245], [-2.234, -2.453, 19.235], [-8.496, -1.601, 19.246], [-5.819, -0.745, 19.237], [-5.82, -5.008, 20.686], [-3.132, -4.154, 20.683], [-9.386, -3.306, 20.689], [-6.712, -2.457, 20.682], [-7.602, -8.409, 20.698], [-4.919, -7.561, 20.696], [-11.171, -6.71, 20.701], [-8.496, -5.857, 20.698], [-9.391, -11.803, 20.688], [-6.706, -10.951, 20.69], [-4.026, -10.108, 20.696], [-10.281, -9.259, 20.701], [-4.027, -1.601, 20.677], [-1.342, -0.749, 20.682], [-12.071, -12.653, 20.689], [-4.023, -5.864, 22.128], [-10.275, -5.008, 22.151], [-7.615, -4.162, 22.143], [-4.927, -3.306, 22.088], [-5.814, -9.257, 22.15], [-3.131, -8.418, 22.153], [-9.385, -7.556, 22.155], [-6.712, -6.71, 22.145], [-7.598, -12.649, 22.111], [-4.913, -11.799, 22.147], [-11.177, -10.955, 22.154], [-8.498, -10.102, 22.149], [-2.226, -2.456, 22.119], [-8.494, -1.604, 22.134], [-5.824, -0.746, 22.131]]}}, {"contact_face": "(110)", "contact_strains_percent": [-2.2, -3.1], "area_angstrom2": 85.5, "formula": "Al56Cd20Co56Te43Zn19", "electron_barrier_eV": 0.77, "hole_barrier_eV": 0.71, "interface_energy_J_per_m2": 1.54, "rough_electron_barriers_at_the_semiconductors_upper_and_lower_faces_from_the_field_in_its_middle_eV": [0.58, 0.96], "k_mesh": [4, 2, 1], "largest_force_eV_per_angstrom": 0.056, "relaxation_settled": true, "thickest_mixed_layer_angstrom": 0.0, "contact_atoms": 112, "contact_atoms_over_3.6_angstrom_from_the_semiconductors": 81, "structure_from_the_learned_potential": {"lattice_angstrom": [[4.468, 6.376, 0.0], [-8.936, 6.376, 0.0], [-0.267, -2.449, 46.054]], "species": ["Al", "Al", "Al", "Al", "Al", "Al", "Al", "Al", "Co", "Co", "Co", "Co", "Co", "Co", "Co", "Co", "Co", "Co", "Co", "Co", "Co", "Co", "Co", "Al", "Co", "Al", "Al", "Al", "Al", "Al", "Al", "Al", "Te", "Zn", "Te", "Te", "Cd", "Cd", "Te", "Te", "Te", "Zn", "Zn", "Te", "Cd", "Te", "Cd", "Te", "Cd", "Zn", "Te", "Zn", "Te", "Zn", "Te", "Te", "Cd", "Te", "Cd", "Te", "Cd", "Zn", "Te", "Zn", "Te", "Zn", "Te", "Te", "Cd", "Te", "Cd", "Te", "Cd", "Zn", "Te", "Zn", "Te", "Zn", "Te", "Te", "Cd", "Te", "Cd", "Te", "Cd", "Zn", "Te", "Zn", "Te", "Zn", "Te", "Te", "Cd", "Te", "Cd", "Te", "Cd", "Zn", "Te", "Zn", "Zn", "Te", "Te", "Cd", "Cd", "Cd", "Te", "Te", "Te", "Te", "Te", "Te", "Zn", "Te", "Al", "Co", "Al", "Al", "Al", "Al", "Al", "Al", "Al", "Co", "Co", "Co", "Co", "Co", "Co", "Co", "Co", "Co", "Co", "Co", "Co", "Co", "Co", "Co", "Al", "Al", "Al", "Al", "Al", "Al", "Al", "Al", "Al", "Al", "Al", "Al", "Al", "Al", "Al", "Al", "Co", "Co", "Co", "Co", "Co", "Co", "Co", "Co", "Al", "Al", "Al", "Al", "Al", "Al", "Al", "Al", "Co", "Co", "Co", "Co", "Co", "Co", "Co", "Co", "Al", "Al", "Al", "Al", "Al", "Al", "Al", "Al", "Co", "Co", "Co", "Co", "Co", "Co", "Co", "Co"], "cartesian_positions_angstrom": [[-2.144, 4.828, -18.895], [0.095, 8.01, -18.889], [-2.142, 9.6, -18.886], [-4.38, 11.206, -18.864], [0.097, 3.229, -18.864], [-4.384, 6.422, -18.862], [2.322, 6.429, -18.848], [-6.608, 8.009, -18.831], [-2.145, 7.21, -18.902], [-4.375, 4.034, -18.897], [0.089, 5.621, -18.894], [-2.139, 2.445, -18.892], [-4.38, 8.804, -18.863], [2.327, 4.029, -18.854], [-6.606, 5.62, -18.856], [0.096, 0.844, -18.849], [-1.009, 8.782, -16.966], [-3.26, 5.639, -16.951], [-1.021, 4.018, -16.946], [-3.282, 10.416, -16.942], [1.194, 7.243, -16.891], [3.472, 5.622, -16.855], [1.192, 2.444, -16.815], [1.213, 4.875, -16.822], [-5.472, 7.199, -16.804], [-3.249, 3.26, -16.81], [-1.052, 1.637, -16.797], [-1.041, 6.401, -16.797], [-5.498, 9.583, -16.785], [-3.208, 8.046, -16.768], [-5.528, 4.734, -16.765], [-7.707, 6.436, -16.76], [-4.32, 6.095, -14.764], [-6.545, 8.151, -14.746], [0.033, 3.532, -14.724], [-4.268, 10.988, -14.682], [2.282, 6.377, -14.616], [-0.327, 8.448, -14.565], [1.755, 8.13, -12.516], [-2.256, 8.09, -12.272], [-6.857, 7.698, -12.241], [-4.497, 6.794, -11.881], [-0.197, 6.767, -11.499], [-4.505, 11.498, -10.2], [-6.464, 9.568, -10.126], [-4.429, 4.969, -9.988], [-2.261, 3.185, -9.975], [0.042, 4.783, -9.927], [-2.345, 9.804, -9.958], [-4.47, 6.441, -7.763], [-2.225, 7.888, -7.846], [-8.924, 6.286, -7.875], [-6.719, 7.861, -7.845], [-0.024, 6.383, -7.775], [2.229, 7.804, -7.808], [-4.468, 4.912, -5.585], [-2.234, 9.564, -5.585], [-4.468, 11.288, -5.585], [2.234, 3.188, -5.585], [0.0, 4.912, -5.585], [-2.234, 3.188, -5.585], [-4.468, 6.376, -3.351], [-2.234, 7.841, -3.351], [-8.936, 6.376, -3.351], [-6.702, 7.841, -3.351], [0.0, 6.376, -3.351], [2.234, 7.841, -3.351], [-4.468, 4.912, -1.117], [-2.234, 9.564, -1.117], [-4.468, 11.288, -1.117], [2.234, 3.188, -1.117], [0.0, 4.912, -1.117], [-2.234, 3.188, -1.117], [-4.468, 6.376, 1.117], [-2.234, 7.841, 1.117], [-8.936, 6.376, 1.117], [-6.702, 7.841, 1.117], [0.0, 6.376, 1.117], [2.234, 7.841, 1.117], [-4.468, 4.912, 3.351], [-2.234, 9.564, 3.351], [-4.468, 11.288, 3.351], [2.234, 3.188, 3.351], [0.0, 4.912, 3.351], [-2.234, 3.188, 3.351], [-4.468, 6.376, 5.585], [-2.234, 7.841, 5.585], [-8.936, 6.376, 5.585], [-6.702, 7.841, 5.585], [0.0, 6.376, 5.585], [2.234, 7.841, 5.585], [-4.463, 4.893, 7.784], [-2.219, 9.539, 7.812], [-4.461, 11.273, 7.782], [2.227, 3.203, 7.781], [0.003, 4.942, 7.888], [-2.22, 3.188, 7.814], [4.422, 6.378, 9.973], [-6.691, 7.774, 9.967], [-4.439, 6.291, 10.03], [0.027, 6.444, 10.124], [-2.239, 7.822, 10.076], [2.232, 7.906, 10.116], [2.302, 3.469, 11.749], [-2.259, 10.005, 11.788], [-2.306, 3.37, 12.235], [-4.535, 11.511, 12.246], [-4.463, 5.087, 12.33], [0.03, 4.949, 12.44], [-2.176, 7.178, 14.918], [-2.479, 2.232, 15.022], [-5.017, 8.872, 15.021], [0.209, 5.401, 15.083], [-6.874, 5.651, 15.108], [-1.244, 8.814, 17.005], [-3.525, 7.961, 17.005], [-3.552, 5.516, 17.016], [-1.257, 3.973, 17.038], [0.934, 2.385, 17.054], [3.162, 5.579, 17.055], [-3.543, 10.363, 17.057], [0.943, 7.122, 17.087], [-5.772, 7.174, 17.105], [-1.294, 6.355, 17.118], [-3.488, 3.168, 17.168], [-1.286, 1.591, 17.182], [-5.776, 4.792, 17.185], [-8.004, 6.366, 17.202], [0.943, 4.766, 17.215], [-5.763, 9.566, 17.22], [-2.406, 9.545, 19.114], [-4.635, 6.368, 19.125], [-0.18, 7.954, 19.126], [-2.403, 4.776, 19.125], [-4.651, 11.146, 19.157], [-6.878, 7.966, 19.161], [-0.176, 3.172, 19.167], [2.061, 6.366, 19.173], [-2.411, 7.164, 19.088], [-2.406, 2.378, 19.134], [-4.634, 8.753, 19.132], [-4.636, 3.97, 19.128], [-0.176, 5.564, 19.143], [-6.883, 5.569, 19.148], [-0.18, 0.787, 19.153], [2.051, 3.977, 19.171], [0.938, 7.164, 21.144], [-1.296, 3.974, 21.142], [-1.295, 8.754, 21.13], [-3.524, 5.568, 21.13], [-3.524, 10.346, 21.141], [-5.757, 7.16, 21.144], [3.178, 5.566, 21.157], [0.941, 2.377, 21.157], [-1.295, 6.367, 21.144], [-3.528, 3.178, 21.15], [-3.523, 7.956, 21.139], [-5.758, 4.769, 21.152], [-5.758, 9.55, 21.168], [-7.99, 6.362, 21.166], [0.94, 4.771, 21.168], [-1.294, 1.582, 21.165], [-0.178, 5.568, 23.157], [-2.411, 2.379, 23.158], [-2.411, 7.162, 23.152], [-4.646, 3.974, 23.158], [-4.641, 8.753, 23.163], [-6.876, 5.565, 23.168], [2.06, 3.971, 23.169], [-0.173, 0.782, 23.168], [-2.412, 4.772, 23.153], [-0.178, 7.96, 23.153], [-4.643, 6.364, 23.159], [-2.41, 9.552, 23.159], [-6.873, 7.956, 23.17], [-4.639, 11.143, 23.17], [-0.174, 3.176, 23.163], [2.059, 6.363, 23.164], [-1.294, 3.973, 25.167], [0.94, 7.161, 25.168], [-3.53, 5.565, 25.174], [-1.296, 8.756, 25.175], [-5.76, 7.158, 25.189], [-3.524, 10.348, 25.192], [0.944, 2.377, 25.183], [3.178, 5.565, 25.184], [-3.53, 3.177, 25.154], [-1.294, 6.364, 25.153], [-5.762, 4.769, 25.177], [-3.528, 7.957, 25.166], [-7.99, 6.361, 25.182], [-5.757, 9.551, 25.18], [-1.289, 1.58, 25.158], [0.945, 4.769, 25.166]]}, "structure_relaxed_in_r2scan": {"lattice_angstrom": [[4.468, 6.376, 0.0], [-8.936, 6.376, 0.0], [-0.278, -2.448, 46.093]], "species": ["Al", "Al", "Al", "Al", "Al", "Al", "Al", "Al", "Co", "Co", "Co", "Co", "Co", "Co", "Co", "Co", "Co", "Co", "Co", "Co", "Co", "Co", "Co", "Al", "Co", "Al", "Al", "Al", "Al", "Al", "Al", "Al", "Te", "Zn", "Te", "Te", "Cd", "Cd", "Te", "Te", "Te", "Zn", "Zn", "Te", "Cd", "Te", "Cd", "Te", "Cd", "Zn", "Te", "Zn", "Te", "Zn", "Te", "Te", "Cd", "Te", "Cd", "Te", "Cd", "Zn", "Te", "Zn", "Te", "Zn", "Te", "Te", "Cd", "Te", "Cd", "Te", "Cd", "Zn", "Te", "Zn", "Te", "Zn", "Te", "Te", "Cd", "Te", "Cd", "Te", "Cd", "Zn", "Te", "Zn", "Te", "Zn", "Te", "Te", "Cd", "Te", "Cd", "Te", "Cd", "Zn", "Te", "Zn", "Zn", "Te", "Te", "Cd", "Cd", "Cd", "Te", "Te", "Te", "Te", "Te", "Te", "Zn", "Te", "Al", "Co", "Al", "Al", "Al", "Al", "Al", "Al", "Al", "Co", "Co", "Co", "Co", "Co", "Co", "Co", "Co", "Co", "Co", "Co", "Co", "Co", "Co", "Co", "Al", "Al", "Al", "Al", "Al", "Al", "Al", "Al", "Al", "Al", "Al", "Al", "Al", "Al", "Al", "Al", "Co", "Co", "Co", "Co", "Co", "Co", "Co", "Co", "Al", "Al", "Al", "Al", "Al", "Al", "Al", "Al", "Co", "Co", "Co", "Co", "Co", "Co", "Co", "Co", "Al", "Al", "Al", "Al", "Al", "Al", "Al", "Al", "Co", "Co", "Co", "Co", "Co", "Co", "Co", "Co"], "cartesian_positions_angstrom": [[-2.132, 4.829, -18.887], [0.107, 8.011, -18.902], [-2.133, 9.601, -18.88], [-4.369, 11.208, -18.866], [0.107, 3.231, -18.868], [-4.373, 6.422, -18.865], [2.335, 6.43, -18.843], [-6.6, 8.01, -18.821], [-2.133, 7.212, -18.916], [-4.367, 4.033, -18.91], [0.101, 5.626, -18.907], [-2.131, 2.443, -18.907], [-4.373, 8.802, -18.885], [2.337, 4.029, -18.876], [-6.597, 5.622, -18.88], [0.107, 0.847, -18.868], [-0.984, 8.773, -16.973], [-3.246, 5.653, -16.943], [-1.01, 4.009, -16.936], [-3.271, 10.421, -16.936], [1.189, 7.256, -16.897], [3.486, 5.622, -16.846], [1.192, 2.451, -16.805], [1.22, 4.875, -16.844], [-5.448, 7.193, -16.797], [-3.24, 3.264, -16.817], [-1.043, 1.636, -16.804], [-1.023, 6.402, -16.791], [-5.486, 9.589, -16.81], [-3.201, 8.051, -16.783], [-5.515, 4.732, -16.779], [-7.698, 6.434, -16.771], [-4.325, 6.058, -14.754], [-6.508, 8.181, -14.752], [0.063, 3.575, -14.709], [-4.267, 10.961, -14.686], [2.221, 6.304, -14.608], [-0.322, 8.512, -14.551], [1.762, 8.1, -12.507], [-2.263, 8.085, -12.278], [-6.848, 7.71, -12.246], [-4.496, 6.795, -11.858], [-0.207, 6.764, -11.489], [-4.5, 11.496, -10.197], [-6.462, 9.569, -10.147], [-4.425, 4.961, -9.974], [-2.254, 3.185, -9.983], [0.047, 4.787, -9.911], [-2.339, 9.806, -9.974], [-4.476, 6.451, -7.762], [-2.23, 7.9, -7.85], [-8.914, 6.285, -7.878], [-6.719, 7.872, -7.85], [-0.028, 6.396, -7.774], [2.234, 7.806, -7.811], [-4.468, 4.912, -5.585], [-2.234, 9.564, -5.585], [-4.468, 11.288, -5.585], [2.234, 3.188, -5.585], [0.0, 4.912, -5.585], [-2.234, 3.188, -5.585], [-4.468, 6.376, -3.351], [-2.234, 7.841, -3.351], [-8.936, 6.376, -3.351], [-6.702, 7.841, -3.351], [0.0, 6.376, -3.351], [2.234, 7.841, -3.351], [-4.468, 4.912, -1.117], [-2.234, 9.564, -1.117], [-4.468, 11.288, -1.117], [2.234, 3.188, -1.117], [0.0, 4.912, -1.117], [-2.234, 3.188, -1.117], [-4.468, 6.376, 1.117], [-2.234, 7.841, 1.117], [-8.936, 6.376, 1.117], [-6.702, 7.841, 1.117], [0.0, 6.376, 1.117], [2.234, 7.841, 1.117], [-4.468, 4.912, 3.351], [-2.234, 9.564, 3.351], [-4.468, 11.288, 3.351], [2.234, 3.188, 3.351], [0.0, 4.912, 3.351], [-2.234, 3.188, 3.351], [-4.468, 6.376, 5.585], [-2.234, 7.841, 5.585], [-8.936, 6.376, 5.585], [-6.702, 7.841, 5.585], [0.0, 6.376, 5.585], [2.234, 7.841, 5.585], [-4.469, 4.895, 7.78], [-2.226, 9.534, 7.827], [-4.468, 11.27, 7.77], [2.215, 3.202, 7.788], [0.001, 4.952, 7.885], [-2.223, 3.195, 7.818], [4.396, 6.373, 9.96], [-6.71, 7.765, 9.963], [-4.451, 6.27, 10.042], [0.026, 6.448, 10.133], [-2.253, 7.816, 10.084], [2.227, 7.922, 10.114], [2.279, 3.467, 11.729], [-2.271, 9.979, 11.823], [-2.293, 3.362, 12.279], [-4.55, 11.496, 12.223], [-4.473, 5.068, 12.337], [0.036, 4.958, 12.44], [-2.156, 7.224, 14.894], [-2.515, 2.154, 14.98], [-4.969, 8.86, 15.018], [0.273, 5.407, 15.077], [-6.891, 5.649, 15.094], [-1.234, 8.811, 16.98], [-3.536, 7.954, 16.975], [-3.55, 5.502, 16.988], [-1.264, 3.966, 17.02], [0.923, 2.382, 17.025], [3.156, 5.581, 17.017], [-3.545, 10.363, 17.076], [0.941, 7.122, 17.097], [-5.778, 7.167, 17.115], [-1.303, 6.348, 17.102], [-3.469, 3.149, 17.144], [-1.3, 1.598, 17.166], [-5.796, 4.797, 17.166], [-7.996, 6.356, 17.192], [0.933, 4.765, 17.208], [-5.762, 9.554, 17.2], [-2.402, 9.548, 19.115], [-4.636, 6.361, 19.126], [-0.182, 7.956, 19.128], [-2.406, 4.774, 19.122], [-4.652, 11.145, 19.154], [-6.882, 7.964, 19.162], [-0.176, 3.176, 19.16], [2.055, 6.36, 19.165], [-2.41, 7.163, 19.071], [-2.406, 2.377, 19.123], [-4.633, 8.749, 19.122], [-4.631, 3.966, 19.097], [-0.183, 5.566, 19.128], [-6.883, 5.568, 19.142], [-0.186, 0.79, 19.128], [2.051, 3.975, 19.15], [0.938, 7.163, 21.141], [-1.296, 3.973, 21.139], [-1.292, 8.753, 21.127], [-3.522, 5.565, 21.127], [-3.525, 10.346, 21.137], [-5.758, 7.16, 21.141], [3.174, 5.567, 21.152], [0.937, 2.38, 21.152], [-1.296, 6.366, 21.148], [-3.53, 3.178, 21.155], [-3.524, 7.956, 21.144], [-5.757, 4.768, 21.157], [-5.758, 9.549, 21.169], [-7.994, 6.363, 21.17], [0.938, 4.772, 21.171], [-1.294, 1.581, 21.17], [-0.178, 5.568, 23.169], [-2.412, 2.379, 23.168], [-2.411, 7.16, 23.162], [-4.645, 3.972, 23.169], [-4.642, 8.754, 23.173], [-6.877, 5.565, 23.176], [2.058, 3.972, 23.177], [-0.175, 0.783, 23.179], [-2.413, 4.772, 23.163], [-0.18, 7.96, 23.164], [-4.644, 6.364, 23.167], [-2.411, 9.552, 23.167], [-6.874, 7.955, 23.176], [-4.64, 11.142, 23.177], [-0.175, 3.176, 23.171], [2.058, 6.363, 23.171], [-1.294, 3.974, 25.19], [0.94, 7.161, 25.192], [-3.53, 5.563, 25.199], [-1.295, 8.757, 25.2], [-5.762, 7.159, 25.211], [-3.525, 10.348, 25.215], [0.942, 2.378, 25.206], [3.177, 5.567, 25.208], [-3.53, 3.175, 25.17], [-1.299, 6.367, 25.167], [-5.765, 4.771, 25.189], [-3.53, 7.956, 25.178], [-7.99, 6.36, 25.194], [-5.759, 9.552, 25.192], [-1.292, 1.582, 25.172], [0.946, 4.767, 25.181]]}}], "notes_on_the_results": {"notes": ["in cells 3 and 4 the two interfaces together are rich in the semiconductor's anions, as the search could choose among a face's endings and add atoms; a real contact with fewer to draw on could have another barrier", "the search could add or remove atoms at the chemical potentials given, as if from a reservoir, and the interface energy includes what that gained; had the two crystals been their only source, with pure elements left over or the alloy's proportions shifted, the same cells would give 1.72 J/m², or less if those elements reacted in turn"]}, "run_times": ["structure search with the learned potential PET-MAD, 6 runs (109 to 229 atoms): 635 to 1,461 s each on 16 vCPUs (AMD EPYC).", "r²SCAN relaxation in our DFT code, 3 runs (109 to 194 atoms): 128 to 320 s each on 16 vCPUs (AMD EPYC, Intel Xeon).", "r²SCAN single point in our DFT code (170 atoms): 1,183 s on 16 vCPUs (AMD EPYC).", "r²SCAN single point in our DFT code (109 atoms): 188 s on 16 vCPUs (AMD EPYC).", "r²SCAN relaxation in our DFT code (229 atoms): 316 s on 60 vCPUs (Intel Xeon).", "r²SCAN single point in our DFT code, 2 runs (194 to 229 atoms): 166 to 251 s each on 60 vCPUs (Intel Xeon)."]}